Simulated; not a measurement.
{"material": "amorphous SiO₂/largely crystalline HfO₂ with an oxide layer of Ta, at 10.9×10¹⁴ cations/cm²", "family": "thinner and thicker dipole layers between amorphous silica and largely crystalline hafnia", "design": {"dopant": "Ta", "codopant": null, "share": 50, "cations": 12}, "added_cations_1e14_per_cm2": {"Ta": 10.88}, "method": "Learned potentials made this structure. NEP89 quenched the two films, and PET-MAD relaxed them, and then, with every mass set to 25 u, melted the middle of the stack at 5000 K, held it at 3200 K for 4.5 ps, cooled it to 1400 K in 9 ps and then to 100 K, and relaxed it. r²SCAN at 500 eV (PAW, Γ point, dipole correction) then relaxed it for up to 12 steps, towards 0.12 eV/Å. Atoms tagged 0 stayed where the potentials put them, and those tagged 2 moved as one body. The undoped stacks' and crystalline oxides' values were calculated beforehand in the DFT code, with the same PAW files. A threshold shift is the vacuum step of a blank, which is the same stack with a layer of HfO₂, less this stack's. The blank's layer has as many cations as this one. What HSE06 adds to the blank is taken from a blank with eight. No cell was tested for whether bonds still join the silica to the hafnia.", "check_against_measurements": "At this dose the method failed its check. With La, Al and Y, mean shifts from the blank were 0.37 V off, where predicting no shift gives 0.29, though the three came out in the measured order. From the stack with no layer, which wasn't the check's zero, they were 0.20 V off. The measured values were interpolated or scaled from other doses, and the other elements and quantities are unchecked at this one. Measured with Ta alone, in other stacks: about +0.1 V from a cap of unknown dose (Sato et al., VLSI Symposium 2008).", "limits": "There is no silicon channel, gate metal or fixed charge, and the layer was put at the interface by hand. The potentials have no explicit long-range electrostatics. PET-MAD's energies favour large dipoles more than r²SCAN's do, so it probably exaggerates differences between layers. The slab's free faces can set its gap. The melt's height is fixed by an assumed volume for each oxide, which the added thickness mostly repeats.", "note": "This is one small glass. Its step scatters from glass to glass by 0.6 to 1.2 V, depending on the layer, so only the mean of many is a prediction. A state's shares are as the DFT code divides it among the atoms, and another division would give other shares.", "zero_of_the_shifts": "The blank only adds HfO₂ to HfO₂, which should shift nothing, yet its vacuum step lies 0.41 ± 0.05 V from that of the stack with no layer, for an unknown cause. So the zero of these shifts is unsure by about that much, and those from the blank were mostly more negative than the measured ones. This layer's mean shift is negative from the blank and positive from the stack with no layer, so the calculation doesn't show which way it moves a threshold.", "threshold_shift_of_all_cells_V": {"mean": -0.365, "standard_error": 0.061, "cells": 128, "mean_from_the_stack_with_no_layer": 0.045}, "r2SCAN": {"vacuum_step_hafnia_less_silica_eV": -0.482, "slab_gap_eV": 3.075, "highest_filled_state_shares": {"O": 0.95, "Si": 0.0, "Hf": 0.05, "Ta": 0.0}, "lowest_empty_state_shares": {"O": 0.32, "Si": 0.0, "Hf": 0.04, "Ta": 0.64}, "threshold_shift_V": -0.775, "largest_force_left_eV_per_angstrom": 0.089, "dopants": {"Ta": {"effective_coordination_number": 5.18, "oxygen_bond_angstrom": 1.947, "share_of_its_oxygens_on_Si": 0.09, "share_of_its_oxygens_on_Hf": 0.56}}, "Si_O_Si_bridges": 46, "oxygens_on_one_Si": 4, "O_O_bonds": 0}, "HSE06_on_that_structure": {"vacuum_step_hafnia_less_silica_eV": -0.533, "slab_gap_eV": 4.122}, "structure_from_the_learned_potentials": {"cell_angstrom": [10.5, 10.5, 32.0], "elements": "O Si Si O O Si Si O O Si O O Si O O O O O Si O O O O O O O O O Si O O Si O O O Si Si O O O Si O O O Si O O Si O O Si Si Si O Si O O O O Si O O Si Si Si O Si Si O O O O Hf Hf O Hf Hf O O O Hf Hf O O O O O O O O O O Hf O O O Hf Hf Hf O O O O O O Hf O Hf O O O O O O O O O Hf Hf Hf O O O Hf O O O Hf O O Hf Hf Hf O O Hf O O Hf O O Hf O Hf O Ta O Ta O O O O Ta O Ta O O O O O Ta O O O O O Ta O O O O O O O Ta Ta O Ta Ta Ta O O O O Ta O", "tags": "100010111110100100110000101010101110111100001000010111000110101000100110121112112212122212122221121221112221121211222221211111121211212222111122111111111111111111111111111111111111111111", "positions_angstrom": [[10.27, 10.496, 10.35], [2.773, 7.508, 6.376], [5.548, 6.995, 7.18], [3.584, 1.217, 8.121], [2.732, 1.897, 10.534], [3.217, 6.475, 8.886], [10.429, 4.828, 10.806], [2.62, 3.652, 12.638], [4.157, 10.245, 10.339], [4.479, 9.97, 11.922], [8.253, 2.536, 9.494], [2.497, 7.604, 7.975], [2.028, 0.418, 13.7], [8.548, 8.969, 6.218], [0.393, 4.509, 6.954], [10.036, 8.625, 12.243], [6.854, 7.806, 7.692], [10.115, 5.268, 9.318], [3.928, 1.203, 9.691], [4.53, 8.366, 12.095], [9.142, 8.653, 8.788], [6.147, 5.694, 6.418], [2.276, 0.732, 5.988], [8.913, 0.657, 7.755], [1.193, 3.886, 10.596], [10.33, 0.14, 5.611], [0.706, 0.496, 12.762], [8.212, 4.478, 7.662], [10.042, 10.22, 11.957], [4.796, 1.503, 5.838], [9.165, 4.07, 11.461], [2.027, 4.667, 6.908], [3.121, 6.717, 10.474], [8.588, 0.154, 12.474], [5.255, 2.091, 10.032], [0.05, 9.358, 9.209], [5.347, 3.707, 9.838], [6.352, 4.208, 15.935], [5.934, 0.03, 12.322], [1.986, 7.921, 12.409], [6.69, 4.342, 7.119], [7.545, 0.778, 5.495], [4.416, 7.71, 6.224], [2.776, 3.269, 6.498], [7.269, 0.638, 11.682], [5.593, 3.934, 8.261], [2.401, 5.958, 5.94], [9.656, 5.201, 7.77], [9.346, 6.672, 7.159], [7.311, 2.237, 11.93], [8.824, 0.057, 6.223], [2.643, 3.42, 11.061], [0.634, 7.673, 11.561], [0.832, 8.178, 10.029], [1.202, 10.078, 6.316], [2.55, 5.073, 8.396], [4.798, 6.534, 8.54], [0.238, 6.122, 11.708], [3.947, 4.222, 10.456], [6.364, 1.635, 6.252], [6.632, 4.329, 10.605], [6.475, 1.238, 7.834], [7.875, 3.315, 10.881], [3.366, 1.736, 6.605], [7.773, 1.135, 8.817], [0.888, 9.844, 7.906], [3.388, 7.246, 11.98], [8.456, 7.984, 7.484], [6.737, 3.186, 6.007], [3.702, 6.071, 13.048], [7.398, 0.209, 10.102], [1.851, 8.677, 5.722], [4.373, 8.154, 22.392], [4.613, 2.085, 26.08], [4.696, 0.719, 15.467], [8.222, 8.716, 22.432], [0.696, 7.919, 22.411], [2.862, 0.937, 26.504], [10.28, 8.683, 20.617], [7.067, 7.341, 21.487], [2.86, 10.002, 24.976], [6.365, 10.001, 24.975], [1.37, 4.313, 14.903], [4.613, 3.338, 24.498], [2.321, 8.922, 20.334], [6.365, 8.628, 26.445], [9.863, 8.627, 26.456], [8.124, 8.59, 24.493], [4.084, 0.984, 20.423], [2.86, 6.189, 26.505], [4.714, 8.38, 18.392], [4.613, 0.613, 24.689], [9.86, 4.747, 24.981], [8.112, 5.866, 24.685], [6.364, 0.936, 26.503], [3.224, 4.504, 22.694], [8.032, 5.427, 21.772], [4.612, 7.336, 26.076], [0.319, 3.177, 21.851], [1.104, 8.59, 24.493], [8.115, 3.34, 24.496], [9.47, 4.441, 20.438], [6.303, 5.099, 22.926], [4.226, 8.286, 15.993], [1.112, 0.617, 24.687], [2.859, 4.749, 24.983], [4.611, 5.863, 24.69], [9.715, 0.057, 19.936], [6.342, 9.605, 22.908], [6.364, 3.378, 26.451], [4.316, 3.841, 20.424], [8.115, 0.616, 24.684], [8.932, 4.159, 18.055], [7.235, 5.822, 19.603], [1.111, 3.338, 24.5], [2.858, 8.629, 26.444], [6.362, 6.188, 26.503], [8.115, 2.083, 26.078], [6.362, 4.75, 24.98], [0.227, 4.818, 18.867], [4.614, 8.588, 24.493], [3.066, 9.764, 22.684], [1.792, 1.737, 22.177], [2.887, 5.493, 20.98], [1.454, 4.012, 20.404], [10.02, 9.642, 22.863], [9.729, 4.491, 22.863], [8.114, 7.336, 26.076], [9.536, 1.907, 20.918], [9.858, 3.376, 26.454], [4.897, 2.4, 19.043], [7.144, 5.078, 17.508], [1.109, 7.337, 26.077], [4.601, 6.676, 20.848], [9.859, 6.184, 26.505], [9.863, 9.998, 24.978], [9.862, 0.932, 26.505], [1.11, 5.864, 24.689], [5.11, 3.596, 22.311], [7.099, 3.671, 21.24], [2.67, 7.113, 22.494], [8.126, 2.986, 19.689], [2.862, 3.378, 26.456], [1.112, 2.083, 26.082], [1.009, 6.533, 20.728], [3.759, 6.937, 17.269], [10.267, 8.251, 15.936], [6.043, 0.298, 21.28], [7.983, 6.67, 16.553], [7.934, 10.176, 21.018], [5.566, 1.649, 22.474], [0.161, 0.699, 16.348], [3.119, 4.681, 14.183], [10.157, 6.738, 18.352], [2.472, 0.373, 21.134], [3.483, 5.673, 15.873], [6.615, 1.529, 20.003], [2.505, 6.205, 18.828], [5.354, 0.623, 18.044], [2.639, 10.495, 17.28], [5.326, 2.606, 15.861], [7.562, 8.353, 18.755], [6.529, 3.334, 18.407], [9.438, 7.03, 22.546], [1.993, 1.712, 14.688], [3.364, 0.212, 12.831], [1.102, 9.497, 16.401], [4.127, 2.915, 17.258], [1.862, 9.638, 14.703], [5.361, 6.096, 18.044], [8.799, 1.27, 18.43], [4.429, 3.372, 14.399], [9.475, 2.64, 15.522], [10.435, 9.32, 18.274], [8.878, 8.057, 17.317], [0.792, 2.749, 15.808], [1.1, 0.659, 19.897], [6.056, 7.397, 19.604], [1.161, 7.868, 19.278], [4.383, 10.047, 16.895], [7.059, 1.683, 15.903], [0.984, 3.441, 17.533], [8.248, 9.76, 16.49], [2.007, 8.045, 17.44], [8.652, 1.078, 16.561], [5.227, 9.112, 20.749]]}, "structure_after_r2SCAN": {"cell_angstrom": [10.5, 10.5, 32.0], "elements": "O Si Si O O Si Si O O Si O O Si O O O O O Si O O O O O O O O O Si O O Si O O O Si Si O O O Si O O O Si O O Si O O Si Si Si O Si O O O O Si O O Si Si Si O Si Si O O O O Hf Hf O Hf Hf O O O Hf Hf O O O O O O O O O O Hf O O O Hf Hf Hf O O O O O O Hf O Hf O O O O O O O O O Hf Hf Hf O O O Hf O O O Hf O O Hf Hf Hf O O Hf O O Hf O O Hf O Hf O Ta O Ta O O O O Ta O Ta O O O O O Ta O O O O O Ta O O O O O O O Ta Ta O Ta Ta Ta O O O O Ta O", "tags": "100010111110100100110000101010101110111100001000010111000110101000100110121112112212122212122221121221112221121211222221211111121211212222111122111111111111111111111111111111111111111111", "positions_angstrom": [[10.354, 10.494, 10.369], [2.773, 7.508, 6.376], [5.548, 6.995, 7.18], [3.584, 1.217, 8.121], [2.723, 1.8, 10.507], [3.217, 6.475, 8.886], [10.427, 4.802, 10.807], [2.791, 3.426, 12.653], [4.259, 10.169, 10.276], [4.615, 9.821, 11.84], [8.23, 2.538, 9.495], [2.497, 7.604, 7.975], [2.239, 0.21, 13.704], [8.548, 8.969, 6.218], [0.393, 4.509, 6.954], [10.099, 8.603, 12.244], [6.854, 7.806, 7.692], [10.115, 5.268, 9.318], [3.952, 1.143, 9.684], [4.615, 8.216, 12.017], [9.142, 8.653, 8.788], [6.147, 5.694, 6.418], [2.276, 0.732, 5.988], [8.913, 0.657, 7.755], [1.19, 3.837, 10.694], [10.33, 0.14, 5.611], [0.869, 0.368, 12.83], [8.212, 4.478, 7.662], [10.168, 10.198, 11.981], [4.796, 1.503, 5.838], [9.145, 4.058, 11.451], [2.027, 4.667, 6.908], [3.115, 6.634, 10.477], [8.726, 0.199, 12.471], [5.268, 2.046, 10.025], [0.05, 9.358, 9.209], [5.33, 3.663, 9.83], [6.804, 3.822, 15.922], [6.078, -0.15, 12.266], [2.045, 7.854, 12.389], [6.69, 4.342, 7.119], [7.545, 0.778, 5.495], [4.416, 7.71, 6.224], [2.776, 3.269, 6.498], [7.373, 0.581, 11.678], [5.593, 3.934, 8.261], [2.401, 5.958, 5.94], [9.656, 5.201, 7.77], [9.346, 6.672, 7.159], [7.31, 2.181, 11.932], [8.824, 0.057, 6.223], [2.652, 3.313, 11.071], [0.68, 7.638, 11.548], [0.837, 8.159, 10.013], [1.202, 10.078, 6.316], [2.55, 5.073, 8.396], [4.798, 6.534, 8.54], [0.243, 6.101, 11.694], [3.91, 4.144, 10.411], [6.364, 1.635, 6.252], [6.594, 4.286, 10.632], [6.475, 1.238, 7.834], [7.852, 3.292, 10.898], [3.366, 1.736, 6.605], [7.773, 1.135, 8.817], [0.888, 9.844, 7.906], [3.43, 7.126, 11.989], [8.456, 7.984, 7.484], [6.737, 3.186, 6.007], [3.732, 5.932, 13.04], [7.482, 0.18, 10.092], [1.851, 8.677, 5.722], [4.866, 7.72, 22.389], [5.077, 1.584, 26.101], [5.13, 0.366, 15.416], [8.68, 8.255, 22.461], [1.167, 7.455, 22.427], [3.326, 0.436, 26.525], [10.813, 8.281, 20.625], [7.533, 6.882, 21.514], [3.324, 9.502, 24.998], [6.829, 9.5, 24.996], [1.701, 4.058, 14.996], [5.076, 2.837, 24.519], [2.863, 8.513, 20.3], [6.829, 8.128, 26.466], [10.327, 8.127, 26.477], [8.588, 8.089, 24.514], [4.573, 0.586, 20.467], [3.324, 5.689, 26.526], [5.213, 7.978, 18.348], [5.077, 0.113, 24.71], [10.324, 4.247, 25.002], [8.576, 5.365, 24.706], [6.828, 0.436, 26.524], [3.689, 4.041, 22.7], [8.504, 4.966, 21.848], [5.076, 6.835, 26.098], [0.816, 2.734, 21.887], [1.568, 8.089, 24.514], [8.579, 2.839, 24.517], [9.925, 4.045, 20.49], [6.749, 4.632, 22.95], [4.64, 7.935, 15.964], [1.576, 0.116, 24.709], [3.323, 4.248, 25.004], [5.075, 5.362, 24.711], [10.191, -0.358, 19.95], [6.782, 9.122, 22.915], [6.828, 2.877, 26.472], [4.801, 3.401, 20.432], [8.579, 0.116, 24.706], [9.399, 3.796, 18.1], [7.695, 5.412, 19.587], [1.575, 2.838, 24.522], [3.322, 8.128, 26.466], [6.826, 5.687, 26.525], [8.579, 1.583, 26.1], [6.826, 4.249, 25.001], [0.674, 4.47, 18.949], [5.078, 8.088, 24.514], [3.528, 9.304, 22.686], [2.272, 1.294, 22.2], [3.382, 5.052, 20.998], [1.92, 3.601, 20.442], [10.487, 9.157, 22.887], [10.187, 4.02, 22.897], [8.578, 6.835, 26.097], [10.032, 1.492, 20.924], [10.322, 2.875, 26.476], [5.393, 1.976, 19.03], [7.611, 4.673, 17.517], [1.573, 6.836, 26.099], [5.085, 6.251, 20.836], [10.323, 5.683, 26.527], [10.327, 9.497, 25.0], [10.326, 0.432, 26.527], [1.574, 5.364, 24.711], [5.579, 3.122, 22.327], [7.565, 3.236, 21.253], [3.159, 6.668, 22.486], [8.605, 2.58, 19.716], [3.326, 2.878, 26.477], [1.576, 1.582, 26.104], [1.491, 6.1, 20.701], [4.224, 6.584, 17.277], [10.742, 7.861, 15.955], [6.544, -0.133, 21.285], [8.438, 6.282, 16.572], [8.436, 9.759, 21.08], [6.098, 1.191, 22.51], [0.56, 0.376, 16.39], [3.387, 4.44, 14.183], [10.624, 6.375, 18.363], [2.967, -0.059, 21.152], [3.923, 5.35, 15.85], [7.096, 1.1, 20.0], [2.982, 5.842, 18.812], [5.771, 0.172, 18.076], [3.088, 10.145, 17.235], [5.716, 2.293, 15.745], [8.067, 7.963, 18.804], [7.005, 2.95, 18.447], [9.913, 6.569, 22.534], [2.332, 1.474, 14.718], [3.524, 0.065, 12.761], [1.512, 9.165, 16.426], [4.634, 2.522, 17.223], [2.148, 9.406, 14.676], [5.831, 5.702, 18.026], [9.23, 0.856, 18.458], [4.743, 3.143, 14.348], [9.834, 2.331, 15.625], [10.912, 8.954, 18.277], [9.35, 7.654, 17.34], [1.147, 2.456, 15.889], [1.583, 0.217, 19.925], [6.536, 6.971, 19.601], [1.67, 7.482, 19.276], [4.826, 9.686, 16.837], [7.435, 1.304, 15.948], [1.448, 3.099, 17.607], [8.704, 9.361, 16.506], [2.465, 7.692, 17.428], [9.038, 0.694, 16.594], [5.722, 8.685, 20.734]]}, "run_times": ["melt and quench of 2 cells with the learned potential PET-MAD, 64 runs (186 atoms): 2,757 to 5,511 s each on 4 vCPUs (AMD EPYC, Intel Xeon).", "r²SCAN relaxation, 128 runs (186 atoms): 140 to 1,916 s each on 16 vCPUs (AMD EPYC, Intel Xeon).", "HSE06 single point, 4 runs (186 atoms): 699 to 1,373 s each on 16 vCPUs (AMD EPYC, Intel Xeon)."]}